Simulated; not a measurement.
{"material": "amorphous As₂₁Ge₁₅Te₄₉Se₁₅", "nominal_atomic_percent": {"As": 21.0, "Ge": 15.0, "Se": 15.0, "Te": 49.0}, "how_its_cells_were_made": "A learned potential (a NEP) cooled 6 melts of about 100 atoms (starting temperature 1200 K) at 0.7 K/ps, under 0.3 GPa, and another, PET-MAD, annealed them. VASP, in r²SCAN+rVV10 without spin, then relaxed each glass's atoms and volume at 0 K. The melts were cooled under a load, which was chosen to bring six trial glasses near their measured densities. So fast a quench leaves more disorder than a real glass has, and the composition may really crystallise or unmix.", "cell": "Number 3 of 6. One cell's values scatter about the glass's.", "atoms_in_the_cell": {"As": 20, "Ge": 15, "Se": 15, "Te": 48}, "structure": {"method": "A learned potential's quench, last relaxed in r²SCAN+rVV10 by our DFT code.", "cubic_cell_side_angstrom": 14.734, "positions_angstrom": {"As": [[6.64, 1.68, 8.87], [1.5, 1.13, 6.74], [6.68, 8.22, 4.7], [10.24, 0.84, 2.94], [14.67, 14.12, 1.05], [7.95, 14.7, 3.47], [12.41, 0.86, 10.88], [11.1, 13.99, 1.19], [1.18, 0.54, 2.93], [0.54, 10.06, 1.85], [5.62, 6.33, 12.86], [3.14, 5.57, 6.61], [5.86, 1.22, 14.18], [11.83, 6.02, 5.32], [1.96, 11.2, 5.57], [12.98, 12.86, 2.38], [4.66, 3.66, 6.3], [4.89, 9.99, 7.62], [3.26, 5.67, 4.08], [12.64, 4.8, 1.99]], "Ge": [[0.45, 7.81, 10.69], [9.9, 3.54, 7.11], [1.12, 6.52, 1.21], [9.22, 5.92, 14.55], [6.24, 10.52, 5.57], [2.2, 0.95, 12.31], [8.17, 11.69, 1.23], [8.02, 13.17, 12.34], [10.22, 6.74, 8.53], [2.21, 2.94, 0.67], [11.26, 12.65, 9.91], [12.28, 5.52, 9.15], [9.03, 12.74, 4.5], [0.7, 3.65, 9.56], [11.46, 7.5, 12.09]], "Se": [[8.57, 5.05, 8.38], [5.37, 3.73, 8.58], [8.25, 11.54, 6.41], [2.85, 9.22, 6.57], [13.93, 5.59, 0.12], [1.29, 6.12, 12.11], [7.37, 13.95, 1.28], [9.85, 11.21, 2.84], [1.99, 11.99, 1.92], [0.88, 2.59, 13.45], [12.11, 3.35, 8.14], [10.69, 7.8, 14.29], [12.35, 14.43, 8.75], [10.25, 4.25, 4.86], [0.76, 2.87, 2.57]], "Te": [[13.07, 10.89, 0.63], [8.64, 12.96, 9.85], [4.71, 1.57, 11.86], [1.79, 12.7, 7.74], [3.31, 5.29, 0.58], [5.42, 2.66, 2.97], [12.51, 11.67, 6.25], [14.41, 0.37, 5.05], [5.13, 14.42, 7.94], [8.41, 1.4, 6.94], [9.51, 8.28, 10.49], [0.14, 11.27, 9.37], [10.94, 14.44, 5.18], [8.9, 0.82, 13.26], [5.86, 10.48, 1.75], [6.8, 8.43, 13.9], [12.18, 13.39, 12.28], [4.89, 7.74, 10.75], [3.48, 12.1, 14.44], [6.47, 3.6, 0.48], [14.37, 9.93, 5.31], [7.42, 6.86, 1.44], [6.53, 10.04, 11.02], [2.89, 4.97, 10.47], [12.78, 1.05, 0.18], [3.72, 0.82, 1.0], [6.05, 7.64, 7.23], [9.85, 1.81, 10.94], [10.67, 3.85, 0.51], [2.17, 9.75, 10.53], [11.73, 7.09, 2.93], [7.91, 5.0, 12.41], [1.74, 13.1, 12.57], [12.05, 5.03, 11.67], [13.41, 9.19, 12.03], [1.4, 1.0, 9.86], [14.32, 6.96, 8.34], [1.04, 3.81, 6.73], [11.4, 10.44, 8.49], [5.19, 12.17, 3.86], [0.81, 6.66, 3.8], [1.76, 8.72, 14.72], [3.77, 0.22, 5.61], [6.56, 4.64, 4.79], [5.42, 12.54, 11.87], [10.34, 8.01, 6.27], [4.4, 7.98, 3.38], [9.14, 11.13, 13.6]]}}, "density": {"method": "The volume that VASP's r²SCAN+rVV10 gave after the learned potential's quench.", "known_error": "It was about 4% under the measured density in 32 chalcogenide glasses and films.", "g_per_cm3": 5.14}, "thermal_conductivity": {"method": "Calculated by the harmonic theory of Allen and Feldman, in r²SCAN+rVV10 without spin, by our plane-wave PAW DFT code. That relaxed the cell's atoms again at its volume, to 0.003 eV/Å, and found its force constants by perturbation theory, at 300 eV and Γ. They were interpolated to 4×4×4 wavevectors, with the long-ranged forces of the Born charges. A mode's diffusivity sums its couplings to the others by the heat flux, and we gave that sum's delta function a Gaussian's standard deviation of 0.32 meV, which is four spacings of the lower half of the modes. The modes have Bose–Einstein statistics, and the structure is frozen at every temperature. Anharmonicity, the long free paths of sound waves, any electrons' heat and a film's interfaces are left out.", "known_error": "It usually reads low, and it failed its check on changes. For about 35 chalcogenide glasses and films at room temperature, it gave a median of about 0.75 of the measured value, and 0.6 to 1.15 for eight in ten. Most bulk selenides read about 0.7, as did Ge₂Sb₂Te₅, the best-measured film, while one laboratory's films and two Te-rich glasses mostly read high. It followed the changes among bulk Ge–Ga–Se glasses, but among like tellurides it did worse than assuming none. Other temperatures are unchecked, and many such glasses soften or crystallise below 600 K.", "at_300_k_w_per_m_k": 0.122, "along_x_y_and_z_at_300_k_w_per_m_k": [0.131, 0.121, 0.115], "by_temperature_w_per_m_k": {"100 K": 0.115, "150 K": 0.119, "200 K": 0.121, "250 K": 0.122, "300 K": 0.122, "400 K": 0.123, "500 K": 0.123, "600 K": 0.123}}, "dielectric_response": {"method": "Perturbation theory in r²SCAN+rVV10 by our DFT code, on one shifted k-point, with the ions' part from the harmonic modes at Γ. One soft mode can dominate that part in a cell.", "known_error": "These weren't checked against measurements, and defect levels in a quenched cell's gap can inflate them. In 99 chalcogenide cells the electronic constant was a median 6% above that of a method in VASP, and the static one 9%. In this cell, the program warned that the k-points may be too few for this response.", "electronic_dielectric_constant": 12.0, "static_dielectric_constant": 18.1, "mean_born_charges_e": {"As": 1.08, "Ge": 2.13, "Se": -1.59, "Te": -0.62}}, "run_times": ["r²SCAN+rVV10 relaxation, perturbation theory with a field and Allen–Feldman sums in our DFT code (98 atoms): 1,078 s on 16 vCPUs (AMD EPYC)."]}